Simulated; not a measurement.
{"reaction": "Hf(NMe2)3(OH) → Hf(NMe2)2(OH) + NMe2", "what": "Loss of NMe2 from tris(dimethylamido)(hydroxo)hafnium as a radical, in the gas", "ligands": {"NMe2": "dimethylamido", "OH": "hydroxo"}, "about": "Each species is calculated as one uncharged molecule in vacuum, in its lowest form found, whatever its form in a real solid, liquid or vapour. Molecules are chosen to fill series, and some have never been made.", "series": ["Loss of NMe2 from M(NMe2)3(OH) as a radical, in the gas", "Loss of X from Hf(OH)X3 as a radical, in the gas", "Loss of NMe2 from Hf(NMe2)3Z as a radical, in the gas", "Loss of NMe2 from Hf(NMe2)ₙ(OH)₄₋ₙ as a radical, in the gas"], "method": {"program": "The DFT code, in Gaussian basis sets, with all electrons and scalar relativity (X2C).", "structures": "Shapes, conformers and spins were searched with the learned potential OrbMol-v2. The lowest few of each spin were then relaxed in PBE0-D3(BJ), which also gave the harmonic vibrations. That used x2c-TZVPPall on C and H, and the energies' basis on other atoms.", "energies": "Single points on those structures, each with a search for lower electronic states, in x2c-TZVPPall (quadruple zeta from K on) with added diffuse functions, and with no counterpoise correction. Open shells are unrestricted, and so is a singlet where that lowers it. Each species has the spin that is lowest in ωB97M-V, which is the main method. ωB97M(2) is a double hybrid. Its second-order term can fail badly for a partly filled d shell, above all in the first row.", "CCSD(T)": "On restricted Hartree–Fock orbitals, in x2c-TZVPPall, plus MP2's change on going to x2c-QZVPPall with added diffuse functions. Hf to Hg instead have cc-pwCVTZ-PP and cc-pwCVQZ-PP, with core potentials. The valence is correlated, with any shells just under it, and the rest is frozen. It isn't extrapolated to a complete basis.", "thermal_terms": "An ideal gas at 1 bar, of rigid rotors with PBE0-D3(BJ)'s unscaled harmonic vibrations. The entropy of modes under about 100 cm⁻¹ is damped by Grimme's formula. Only one conformer counts, so entropies and free energies of floppy molecules are rough. All the methods share these terms, and the spin–orbit shift.", "charges_and_bond_orders": "Intrinsic charges and spin populations come from the DFT code's own form of intrinsic atomic orbitals, and bond orders are Wiberg–Mayer indices in similar orbitals.", "spin_orbit_coupling": "Its shift is that of self-consistent two-component PBE0, in a triple-zeta basis with spin–orbit core potentials on heavy atoms. A light degenerate radical has its first-order lowering instead, and a free F, Cl or Br atom has its hydride's shift plus that lowering (an atom's from the DFT code's built-in PBE atom)."}, "check_against_measurements": "This reaction counts as unchecked, as the check had too few cases like it. On 30 measured transition metals' bond enthalpies (nearly all to F, Cl or methyl, and none of them to Zr or Hf), ωB97M-V is off by a mean of 18 kJ/mol (4.8%), and passes the marks that were set beforehand.", "check_of_the_search": "Of 139 random reactions that were searched again, with 2.5 times the effort and other random starts, 0 of 263 species and 2 of 32 saddles came out over 4 kJ/mol lower. The largest fall in a barrier was 41 kJ/mol (13%). The reaction enthalpies moved by a mean of 0.1 kJ/mol (0.04%). That leaves out 1 whose repeat hadn't ended.", "products_less_reactants": {"enthalpy_at_298_K_kJ_per_mol": {"ωB97M-V": 389.5, "PBE0-D3(BJ)": 369.5, "r²SCAN-D4": 360.3, "ωB97M(2)": 393.6, "CCSD(T)": 392.9}, "agreement": "The 5 values agree on its sign. They span 33 kJ/mol, or 9% of ωB97M-V's.", "its_parts_kJ_per_mol": {"ωB97M-V electronic energy": 398.6, "spin–orbit shift": 0.2, "PBE0-D3(BJ) zero-point energy": -9.9, "heating to 298 K": 0.7}, "PBE0-D3(BJ)_entropy_at_298_K_J_per_mol_K": 184, "ωB97M-V_Gibbs_energy_at_1_bar_kJ_per_mol": {"298 K": 335, "500 K": 297, "700 K": 259}, "D3(BJ)_dispersion's_part_of_PBE0's_value_kJ_per_mol": 18.0}, "the_broken_bond_in_PBE0-D3(BJ)": {"ligand": "NMe2", "distances_Å": {"Hf–N": 2.032}, "bond_order": 0.96, "relaxed_force_constant_N_per_m": 303, "ligand's_intrinsic_charge_e": -0.34, "ligand's_Bader_charge_e": -0.6, "electronic_energy_to_part_the_unrelaxed_fragments_kJ_per_mol": 402, "their_relaxation_afterwards_kJ_per_mol": {"the rest": -23, "the ligand": -1}}, "ceilings_on_the_rate": {"method": "A rough ceiling, as no path was searched: the equilibrium constant, times the rate at which the two products would rejoin if every collision of hard spheres 5 Å across did so, and at most kT/h. A barrier to rejoining, a change of spin or the need to line up makes the real rate lower, perhaps by powers of ten. It's the forward rate alone, in the high-pressure limit, so a small molecule at a reactor's pressure can be far slower, and a surface far faster. The rates aren't checked against measurements, and an error of 10 kJ/mol changes one 8-fold at 300 °C. The methods share their entropies, whose error can be tenfold too, and isn't in the spread.", "200 °C": {"log10_of_the_rate_per_s": {"ωB97M-V": -23.5, "PBE0-D3(BJ)": -21.3, "r²SCAN-D4": -20.3, "ωB97M(2)": -24.0, "CCSD(T)": -23.9}, "spread_across_methods_in_powers_of_ten": 3.7, "in_ωB97M-V": {"set_by": "the products' parting", "ΔH_kJ_per_mol": 388, "log10_of_the_prefactor_of_exp(−ΔH/RT)_per_s": 19.3}}, "300 °C": {"log10_of_the_rate_per_s": {"ωB97M-V": -16.0, "PBE0-D3(BJ)": -14.2, "r²SCAN-D4": -13.4, "ωB97M(2)": -16.4, "CCSD(T)": -16.3}, "spread_across_methods_in_powers_of_ten": 3.0, "in_ωB97M-V": {"set_by": "the products' parting", "ΔH_kJ_per_mol": 386, "log10_of_the_prefactor_of_exp(−ΔH/RT)_per_s": 19.2}}, "400 °C": {"log10_of_the_rate_per_s": {"ωB97M-V": -10.8, "PBE0-D3(BJ)": -9.2, "r²SCAN-D4": -8.5, "ωB97M(2)": -11.1, "CCSD(T)": -11.0}, "spread_across_methods_in_powers_of_ten": 2.6, "in_ωB97M-V": {"set_by": "the products' parting", "ΔH_kJ_per_mol": 385, "log10_of_the_prefactor_of_exp(−ΔH/RT)_per_s": 19.1}}}, "species": [{"species": "Hf(NMe2)3(OH)", "name": "tris(dimethylamido)(hydroxo)hafnium", "formula": "C6H19HfN3O", "spin": "singlet", "starts_relaxed": {"by the learned potential": 32, "by DFT, until clearly higher": 2}, "in_PBE0-D3(BJ)": {"bonds_to_the_centre": [{"ligand": "NMe2", "count": 3, "distances_Å": {"Hf–N": 2.029}, "bond_order": 0.97, "relaxed_force_constant_N_per_m": 310, "ligand's_intrinsic_charge_e": -0.33}, {"ligand": "OH", "count": 1, "distances_Å": {"Hf–O": 1.945}, "bond_order": 0.96, "relaxed_force_constant_N_per_m": 287, "ligand's_intrinsic_charge_e": -0.42}], "angles_degrees": {"N–Hf–N": [106, 107, 108], "N–Hf–O": [111, 114]}, "centre's_charge_e": {"intrinsic": 1.44, "Bader": 2.51}, "dipole_moment_D": 0.73, "highest_filled_level_eV": -5.86, "orbital_gap_eV": 5.53, "zero_point_energy_kJ_per_mol": 671.5, "entropy_at_298_K_J_per_mol_K": 585, "strongest_harmonic_infrared_bands_[cm⁻¹,km/mol]": [[991, 384], [1292, 152], [2965, 686], [2998, 293], [4026, 160]], "atoms_Å": "Hf 0.000 0.000 0.000; C 2.378 0.902 1.611; N 1.035 1.252 1.215; C 0.592 2.480 1.823; H 2.690 -0.043 1.156; H 3.106 1.668 1.304; H 2.467 0.783 2.701; H 0.613 2.422 2.922; H -0.431 2.710 1.521; H 1.228 3.329 1.534; C -2.790 -0.034 1.165; N -1.967 0.499 0.106; C -2.717 1.335 -0.795; H -2.210 -0.686 1.826; H -3.627 -0.630 0.773; H -3.221 0.764 1.787; H -3.150 2.205 -0.277; H -2.077 1.710 -1.596; H -3.553 0.790 -1.258; C 1.541 1.397 -2.384; N 0.604 0.424 -1.889; C 0.042 -0.384 -2.945; H 1.068 2.088 -3.098; H 2.384 0.922 -2.908; H 1.946 1.989 -1.562; H -0.671 -1.115 -2.546; H -0.503 0.225 -3.681; H 0.813 -0.947 -3.491; O 0.277 -1.854 0.518; H 0.541 -2.751 0.349"}}, {"species": "Hf(NMe2)2(OH)", "name": "bis(dimethylamido)(hydroxo)hafnium", "formula": "C4H13HfN2O", "spin": "doublet", "⟨S²⟩_in_ωB97M-V": 0.752, "starts_relaxed": {"by the learned potential": 32, "by DFT, until clearly higher": 1}, "in_PBE0-D3(BJ)": {"bonds_to_the_centre": [{"ligand": "NMe2", "count": 2, "distances_Å": {"Hf–N": 2.016}, "bond_order": 1.04, "relaxed_force_constant_N_per_m": 315, "ligand's_intrinsic_charge_e": -0.31}, {"ligand": "OH", "count": 1, "distances_Å": {"Hf–O": 1.929}, "bond_order": 1.04, "relaxed_force_constant_N_per_m": 328, "ligand's_intrinsic_charge_e": -0.4}], "angles_degrees": {"N–Hf–N": [122], "N–Hf–O": [114, 123]}, "centre's_charge_e": {"intrinsic": 1.05, "Bader": 1.93}, "centre's_intrinsic_spin_population": 1.05, "dipole_moment_D": 0.88, "highest_filled_level_eV": -4.17, "orbital_gap_eV": 3.07, "zero_point_energy_kJ_per_mol": 458.8, "entropy_at_298_K_J_per_mol_K": 489, "strongest_harmonic_infrared_bands_[cm⁻¹,km/mol]": [[329, 140], [986, 207], [2977, 419], [3016, 148], [4008, 162]], "atoms_Å": "Hf 0.000 0.000 0.000; C -1.575 -1.942 -1.815; N -1.531 -1.164 -0.602; C -2.742 -1.309 0.173; H -0.647 -1.840 -2.386; H -1.709 -3.012 -1.605; H -2.399 -1.628 -2.470; H -2.913 -2.355 0.461; H -3.624 -0.975 -0.391; H -2.691 -0.716 1.090; C 1.985 -0.199 -2.445; N 1.663 0.268 -1.122; C 2.739 1.054 -0.560; H 2.875 -0.843 -2.444; H 2.186 0.637 -3.130; H 1.161 -0.776 -2.871; H 3.668 0.473 -0.477; H 2.488 1.405 0.447; H 2.955 1.942 -1.170; O -0.270 0.852 1.710; H 0.076 1.423 2.389"}}, {"species": "NMe2", "name": "dimethylaminyl radical", "formula": "C2H6N", "smiles": "C[N]C", "spin": "doublet", "⟨S²⟩_in_ωB97M-V": 0.754}], "run_times": ["search over shapes, conformers and spins, with the learned potential OrbMol-v2, 3 runs (9 to 30 atoms): 11 to 212 s each on 4 vCPUs (AMD EPYC).", "PBE0-D3(BJ) relaxations and vibrations, in the DFT code (30 atoms): 435 s on 16 vCPUs (AMD EPYC).", "single points in four functionals, with PBE0's charges and bond orders, in the DFT code (30 atoms): 138 s on 16 vCPUs (AMD EPYC).", "PBE0-D3(BJ) relaxations and vibrations, in the DFT code (21 atoms): 687 s on 8 vCPUs (AMD EPYC).", "single points in four functionals, with PBE0's charges and bond orders, in the DFT code (21 atoms): 393 s on 8 vCPUs (AMD EPYC).", "PBE0-D3(BJ) relaxations and vibrations, in the DFT code (9 atoms): 16 s on 4 vCPUs (AMD EPYC).", "single points in four functionals, with PBE0's charges and bond orders, in the DFT code (9 atoms): 31 s on 4 vCPUs (AMD EPYC).", "PBE0 single points without and with spin–orbit coupling, in the DFT code, 2 runs (21 to 30 atoms): 16 to 105 s each on 8 vCPUs (AMD EPYC).", "CCSD(T) in a triple-zeta basis, and MP2 in a quadruple-zeta one, in the DFT code (30 atoms): 64 s on one H200.", "CCSD(T) in a triple-zeta basis, and MP2 in a quadruple-zeta one, in the DFT code (21 atoms): 90 s on one H100.", "PBE0 single points without and with spin–orbit coupling, in the DFT code (9 atoms): 23 s on 4 vCPUs (AMD EPYC).", "CCSD(T) in a triple-zeta basis, and MP2 in a quadruple-zeta one, in the DFT code (9 atoms): 28 s on 8 vCPUs (AMD EPYC).", "PBE0-D3(BJ) single points of the two unrelaxed fragments, in the DFT code (21 atoms): 29 s on 8 vCPUs (AMD EPYC)."]}